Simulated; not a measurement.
{"formula": "Nb2CrMn3", "space_group": "R-3m", "property": "relaxed structure and formation energy", "method": {"name": "r²SCAN", "program": "dft", "known_error": "On magnetic metals in our tests, it missed measured formation enthalpies by 0.08 eV per atom and volumes by 2% on average. Its competing phases and elements may have used any of our builds. Put on one zero, their energies agreed within 0.13 meV per atom in nine of ten, but about one magnetic run in fifty ended in another state."}, "notes": ["A learned potential took the relaxation's first steps, and DFT finished it. No distortion of lower symmetry was looked for, except any that an order of spins or orbitals brings, so the crystal may be unstable against one.", "In our tests the cohesive energies of 22 transition metals missed by 0.4 eV per atom on average, and a compound carries its elements' errors in proportion.", "The states at the Fermi level are averaged over about 0.1 eV.", "The formation energy is relative to bcc Nb, antiferromagnetic bcc Cr and antiferromagnetic δ-Mn (lower in r²SCAN than its usual form).", "Our list of phases has no other structure of this formula, so none was compared.", "r²SCAN puts the magnetic metals Cr, Fe and Co too low in energy beside many of their compounds, so one that has been made can seem unstable, most of all where that element is among its competing phases. In our tests, the formation energies of CoSb, Co₂P, Zr₂Co, HfCo₂, FeGe, FeSi and Cr₃Si lay about 0.1 to 0.2 eV per atom above measured ones, but those of Pt's alloys with Cr or Fe (CrPt₃, FePt, FePt₃ and Fe₃Pt) lay about as far below.", "r²SCAN can give a metal moments that are too large, or that the real one lacks, and can choose the wrong order."], "values": {"formation_energy_eV_per_atom": 0.007, "energy_above_hull_meV_per_atom": 48, "cohesive_energy_eV_per_atom": 4.33, "band_gap_eV": 0.0, "states_at_fermi_level_per_eV_per_atom": 0.84, "unenhanced_sommerfeld_coefficient_mJ_per_K2_per_mol_of_atoms": 1.99, "density_g_per_cm3": 7.87, "volume_Å3_per_atom": 14.16, "magnetic_order": "ferrimagnetic", "kind_of_order_is_decided_in_this_method": true, "net_moment_μB_per_formula_unit": 4.63, "dimensions_of_bonding": 3, "is_polar": false, "nearest_neighbours_Å": {"Cr–Mn": 2.43, "Nb–Mn": 2.83}, "neighbours": {"Nb": "9 Mn (3 at 2.83 and 6 at 2.90 Å), 3 Cr at 2.93 Å and 4 Nb (1 at 2.93 and 3 at 3.05 Å)", "Cr": "6 Mn at 2.43 Å and 6 Nb at 2.93 Å [icosahedron]", "Mn": "2 Cr at 2.43 Å, 4 Mn at 2.51 Å and 6 Nb (2 at 2.83 and 4 at 2.90 Å) [icosahedron]"}, "lowest_mixture_of_other_formulas": [{"formula": "NbMn2", "space_group": "P6_3/mmc", "share_of_atoms": 0.75, "formation_energy_eV_per_atom": -0.055, "structure_is_from": "the Materials Project"}, {"formula": "Cr", "share_of_atoms": 0.167}, {"formula": "Nb", "share_of_atoms": 0.083}], "energy_above_that_mixture_meV_per_atom": 48}, "structure": {"cell": {"a": 5.013, "c": 11.71}, "sites": [["Nb", "6c", 0, 0, 0.3747], ["Cr", "3a", 0, 0, 0], ["Mn", "9d", 0.5, 0, 0.5]], "relaxed_in": "r²SCAN", "before_relaxation": {"source": "a calculated one from the Alexandria database", "space_group": "R-3m", "cell": {"a": 4.922, "c": 11.662}, "sites": [["Nb", "6c", 0, 0, 0.3744], ["Cr", "3a", 0, 0, 0], ["Mn", "9d", 0.5, 0, 0.5]]}}, "notes_on_the_results": {"notes": ["The hull is built from a list of measured and predicted phases of these elements, in the same method. Most of those were relaxed by a learned potential and then loosely by DFT, which in a few left the potential's cell as it was. Where a further search of such a phase's structure and magnetic order ended lower and lowers the hull, that result counts.", "The relaxed crystal is itself among the listed phases, one from Alexandria."]}, "run_times": {"relaxation_and_ground_state": ["The learned potential PET-OMat, first guess at the structure, which DFT may not use (6 atoms): 7 s on 4 vCPUs (AMD EPYC).", "r²SCAN single point, 2 runs (6 atoms, spin-polarised): 15 s (5×5×5 k-mesh) and 29 s (8×8×8 k-mesh, light settings) on 4 vCPUs (AMD EPYC).", "r²SCAN single point, 3 runs (spin-polarised, light settings): from 42 s (12 atoms, 256 k-points) to 72 s (6 atoms, 8×8×8 k-mesh) on 16 vCPUs (AMD EPYC), summing to 2.8 min.", "r²SCAN relaxation, 3 runs (spin-polarised): from 9 s (6 atoms, 8×8×8 k-mesh, 6 steps) to 61 s (12 atoms, 256 k-points, 8 steps) on 16 vCPUs (AMD EPYC), summing to 92 s.", "r²SCAN single point, 9 runs: from 6 s (6 atoms, 8×8×8 k-mesh, light settings) to 34 s (12 atoms, 256 k-points, spin-polarised, light settings) on 4 vCPUs (AMD EPYC), summing to 2.4 min.", "r²SCAN single point, 4 runs (12 atoms, spin-polarised): from 16 s (256 k-points, light settings) to 34 s (500 k-points) on 16 vCPUs (AMD EPYC), summing to 95 s.", "r²SCAN single point, with its SCF unconverged (6 atoms, 8×8×8 k-mesh, spin-polarised, light settings): 2.6 min on 4 vCPUs (AMD EPYC).", "r²SCAN single point with band energies (6 atoms, 10×10×10 k-mesh, bands at 278 k-points, spin-polarised): 15 s on 16 vCPUs (AMD EPYC).", "Together these used 2.0 vCPU-hours."]}}